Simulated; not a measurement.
{"formula": "RbLiScBr5", "space_group": "C2/c", "property": "band gap", "method": {"name": "HSE06, without phonons or spin–orbit coupling, but for the values that name the coupling", "program": "dft"}, "notes": ["HSE06's band edges were sought on its k-mesh, at points where the ground state's bands lie at or near their edges, and where its own levels pointed to a narrower gap. So a place that symmetry doesn't fix is usually taken from those bands, and is only rough.", "Coordinates of k are in the reciprocal axes of the conventional cell."], "values": {"band_gap_eV": 4.29, "gap_type": "direct", "valence_top_at": "near k = (0, 0.23, 0)", "conduction_bottom_at": "near k = (0, 0.23, 0)", "least_direct_gap_eV": 4.29, "band_gap_with_spin_orbit_eV": 4.21}, "structure": {"cell": {"a": 8.838, "b": 12.197, "c": 9.927, "beta": 109.83}, "sites": [["Rb", "4e", 0, 0.3528, 0.25], ["Li", "4e", 0, 0.6866, 0.25], ["Sc", "4a", 0, 0, 0], ["Br", "4e", 0, 0.0753, 0.25], ["Br", "8f", 0.1079, 0.1958, 0.5996], ["Br", "8f", 0.2007, 0.4293, 0.9475]], "relaxed_in": "r²SCAN+rVV10", "starting_structure": "a calculated one from the Alexandria database"}, "ground_state": {"method": "r²SCAN+rVV10", "program": "dft", "energy_above_hull_meV_per_atom": 43, "band_gap_eV": 3.32, "magnetic_order": "none"}, "notes_on_the_results": {"notes": ["The conduction bands are as low at Γ, to within 0.01 eV.", "The gap with spin–orbit coupling is HSE06's, less the 0.08 eV that the coupling takes from the gap in r²SCAN on this structure."], "on_the_method": {"known_error": "In our tests on ten ionic halides to which it gave 4 to 6 eV, HSE06 was 1.1 to 2.6 eV narrower than the measured band gap."}}, "run_times": {"this_property": ["HSE06 single point with band energies (16 atoms, 12 k-points, bands at 6 k-points): 26 s on 16 vCPUs (Intel Xeon).", "r²SCAN single point (16 atoms, 3×3×3 k-mesh): 10 s on 4 vCPUs (Intel Xeon).", "r²SCAN single point (16 atoms, 96 k-points): 12 s on 16 vCPUs (Intel Xeon).", "r²SCAN single point with band energies (16 atoms, 3×3×3 k-mesh, bands at 55 k-points): 10 s on 16 vCPUs (Intel Xeon).", "r²SCAN single point with band energies (16 atoms, 3×3×3 k-mesh, bands at 16 k-points): 16 s on 4 vCPUs (Intel Xeon).", "r²SCAN+SOC single point with band energies (16 atoms, 3×3×3 k-mesh, with a search for the band edges over many further k-points): 13 s on 16 vCPUs (Intel Xeon).", "Together these used 18 vCPU-minutes.", "Of these, the runs added for a study of the band edges with spin–orbit coupling (methods run: r²SCAN, r²SCAN+SOC) used 11 vCPU-minutes.", "A calculation may also rest on runs that weren't added for it."]}}